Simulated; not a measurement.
{"formula": "Cs2PO3F", "space_group": "Pnma", "property": "relaxed structure and formation energy", "method": {"name": "r²SCAN", "program": "dft", "known_error": "On oxides and halides in our tests, it missed measured formation enthalpies by 0.07 eV per atom and volumes by 1% on average. Its competing phases and elements may have used one too. Put on one zero, their energies agreed within 0.13 meV per atom in nine of ten, but about one magnetic run in fifty ended in another state."}, "notes": ["A learned potential took the relaxation's first steps, and DFT finished it. No distortion of lower symmetry was looked for, except any that an order of spins or orbitals brings, so the crystal may be unstable against one.", "The hull is built from a list of measured and predicted phases of these elements, in the same method. Most of those were relaxed by a learned potential and then loosely by DFT, which in a few left the potential's cell as it was.", "A label such as Cs1 counts that element's sites, in the structure's order.", "The formation energy is relative to bcc Cs, black P (measured enthalpies usually start from red P or else from white P, which lies higher), O₂ molecules and F₂ molecules.", "Our list of phases has no other structure of this formula, so none was compared.", "The gap in r²SCAN is typically 20 to 30% too narrow, by our tests."], "structure": {"cell": {"a": 8.353, "b": 6.374, "c": 11.019}, "sites": [["Cs", "4c", 0.0023, 0.25, 0.213], ["Cs", "4c", 0.3281, 0.25, 0.9167], ["P", "4c", 0.2523, 0.25, 0.5835], ["O", "4c", 0.2021, 0.25, 0.4516], ["O", "8d", 0.2156, 0.0499, 0.6514], ["F", "4c", 0.4498, 0.25, 0.5767]], "relaxed_in": "r²SCAN", "before_relaxation": {"source": "a measured one from the Crystallography Open Database", "space_group": "Pnma", "cell": {"a": 8.282, "b": 6.358, "c": 10.983}, "sites": [["Cs", "4c", 0.0017, 0.25, 0.2152], ["Cs", "4c", 0.3272, 0.25, 0.9166], ["P", "4c", 0.2536, 0.25, 0.5831], ["O", "4c", 0.2016, 0.25, 0.451], ["O", "8d", 0.2175, 0.0483, 0.6511], ["F", "4c", 0.4509, 0.25, 0.5747]]}}, "values": {"formation_energy_eV_per_atom": -2.607, "energy_above_hull_meV_per_atom": 0, "cohesive_energy_eV_per_atom": 4.63, "band_gap_eV": 5.28, "gap_is_direct": true, "least_direct_gap_eV": 5.28, "density_g_per_cm3": 4.12, "volume_Å3_per_atom": 20.95, "magnetic_order": "none", "dimensions_of_bonding": 3, "is_polar": false, "nearest_neighbours_Å": {"P–O": 1.51, "P–F": 1.65, "Cs–O": 3.03, "Cs–F": 3.16}, "neighbours": {"Cs1": "6 O (2 at 3.03, 1 at 3.10 and 3 at 3.11 Å) and 3 F (1 at 3.22 and 2 at 3.55 Å)", "Cs2": "1 F at 3.16 Å, 9 O at 3.22 to 3.56 Å and 1 P at 3.54 Å [3 more P at 3.73 to 3.74 Å]", "P": "3 O at 1.51 Å, 1 F at 1.65 Å and 1 Cs at 3.54 Å", "O1": "1 P at 1.51 Å and 5 Cs at 3.10 to 3.44 Å", "O2": "1 P at 1.51 Å and 5 Cs at 3.03 to 3.56 Å", "F": "1 P at 1.65 Å and 4 Cs (1 at 3.16, 1 at 3.22 and 2 at 3.55 Å)"}, "lowest_mixture_of_other_formulas": [{"formula": "Cs3PO3F2", "space_group": "Fmm2", "share_of_atoms": 0.643, "formation_energy_eV_per_atom": -2.661, "structure_is_by_analogy": true}, {"formula": "CsPO3", "space_group": "P2_1/c", "share_of_atoms": 0.357, "formation_energy_eV_per_atom": -2.452, "structure_is_from": "the Materials Project"}], "energy_above_that_mixture_meV_per_atom": -20}, "measured": ["Measured at 100 K: a = 8.282 Å, b = 6.358 Å and c = 10.983 Å (Fábry et al., Acta Crystallographica C, 2006; COD 2015397). The relaxed volume is 1.4% larger. In the measured cell, the relaxed fractional coordinates put every atom within 0.03 Å of its measured place.", "Measured: volume 20.90 Å³/atom (240 K, diffraction).", "Measured: volume 20.65 Å³/atom (100 K, diffraction)."], "notes_on_the_results": {"notes": ["The relaxed crystal is itself among the listed phases, one from the Materials Project, and the Materials Project or the COD lists a sample in its space group.", "No moments survive from a start with parallel spins.", "The band gap is direct, at Γ."]}, "run_times": {"relaxation_and_ground_state": ["r²SCAN single point (28 atoms, 16 k-points, spin-polarised): 33 s on 4 vCPUs (AMD EPYC).", "r²SCAN single point (28 atoms, 72 k-points): 12 s on 16 vCPUs (AMD EPYC).", "r²SCAN relaxation (28 atoms, 16 k-points, 5 steps): 12 s on 16 vCPUs (AMD EPYC).", "r²SCAN single point with band energies (28 atoms, 18 k-points, bands at 54 k-points): 17 s on 16 vCPUs (AMD EPYC).", "r²SCAN single point with band energies (28 atoms, 18 k-points, bands at 4 k-points): 19 s on 4 vCPUs (AMD EPYC).", "Together these used 14 vCPU-minutes."]}}